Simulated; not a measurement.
{"formula": "Ba2Zr3O8", "space_group": "C2/m", "property": "refractive index and optical absorption", "method": {"name": "r²SCAN by independent particles, moved to HSE06's gap, without excitons, local fields, phonons or spin–orbit coupling", "program": "dft", "known_error": "In our tests on 54 crystals with direct gaps over 1.2 eV, it missed the refractive index measured below the gap by 3% on average, while Abbe numbers were about a quarter too high, and absorption near the edge was often only half the measured."}, "notes": ["The remaining notes are on the crystal's structure and ground state.", "The gap in r²SCAN is typically 20 to 30% too narrow, by our tests."], "structure": {"cell": {"a": 12.541, "b": 6.629, "c": 5.563, "beta": 110.55}, "sites": [["Ba", "4i", 0.2814, 0, 0.8352], ["Zr", "2a", 0, 0, 0], ["Zr", "4h", 0, 0.2618, 0.5], ["O", "4i", 0.0912, 0, 0.4027], ["O", "4i", 0.3992, 0, 0.5273], ["O", "8j", 0.0957, 0.2146, 0.8858]], "relaxed_in": "r²SCAN", "starting_structure": "a guess, made by putting other elements into a known structure and scaling its cell"}, "values": {"refractive_index_at_long_wavelengths": 1.9, "electronic_permittivity": 3.63, "refractive_index_at_589_nm": 1.94, "refractive_index_at_589_nm_by_polarisation": {"at 3° from a": 1.89, "nearly perpendicular to the ab plane": 1.95, "along b": 1.96}, "birefringence_at_long_wavelengths": 0.068, "birefringence_at_589_nm": 0.074, "abbe_number": 40, "onset_of_direct_absorption_at_1_per_μm_eV": 5.78, "onset_above_band_gap_eV": 0.33, "onset_of_direct_absorption_at_10_per_μm_eV": 6.14, "direct_absorption_at_589_nm_per_μm": 0, "efficiency_of_an_ideal_solar_cell_0.5_μm_thick_by_direct_absorption_percent": 0.0}, "ground_state": {"method": "r²SCAN", "program": "dft", "energy_above_hull_meV_per_atom": 91, "magnetic_order": "none"}, "notes_on_the_results": {"notes": ["Every transition is moved up by 1.08 eV, which makes the least direct gap 5.69 eV, as in HSE06. The band gap in HSE06 is 5.46 eV, and without phonons nothing is absorbed between the two.", "The transition across r²SCAN's least direct gap, at Γ, is weak: its Kane energy 2|p|²/m is 0.06 eV, as a mean over polarisations. The first transition at that point whose mean Kane energy is 1 eV or more lies 0.70 eV higher.", "Some polarisation reaches 1 per μm at 5.77 eV, and at 5.92 eV all of them do, a spread of 0.15 eV. The first polarisation lies along b and the last nearly perpendicular to the bc plane, 90° apart.", "Up to 13 eV, the mean ε₂, smoothed, has peaks of 4.8 at 7.6 eV, 4.8 at 8.7 eV and 4.7 at 11.4 eV.", "The onsets share the error of HSE06's gap. In our tests on crystals other than halides to which it gave 4 to 6 eV, HSE06 missed 14 measured band gaps by 0.4 eV on average, nearly always too narrow, and 28 edges of absorption by as much, either way."]}, "run_times": {"this_property": ["HSE06 single point with band energies (13 atoms, 30 k-points, bands at 10 k-points): 19 s on 16 vCPUs (AMD EPYC).", "r²SCAN single point with independent-particle optics, 2 runs (13 atoms, 75 k-points): 14 s (1 k-point for the optics, 53 empty bands) and 5.9 min (70 empty bands) on 4 vCPUs.", "Together these used 30 vCPU-minutes."]}}